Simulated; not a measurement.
{"formula": "ZnScCrS4", "space_group": "Imma", "property": "orbital make-up of the electronic states", "method": {"name": "r²SCAN, with Löwdin's projections of the states", "program": "our DFT code", "known_error": "In our tests on 61 crystals, our DFT code and VASP agreed within 0.05 eV on a centre and 1 point on a share nine times in ten, but another choice of orbitals often changes a share by 10 to 60% of itself, and typically moves a centre by 0.1 eV, or by 0.3 for an early metal's d and 0.7 for a metal's p."}, "notes": ["Our DFT code projects the states on free atoms' orbitals, made orthogonal by Löwdin's method, and our own script averages over energy, so counts and shares are approximate.", "A shell's centre is the mean energy of the middle 80% of its filled states, over all its element's atoms, and its marks are the means around their 10% and 90% points. Its count includes its share of the bonds, so a formally empty shell has one too.", "In our tests against measurement (in arXiv:1505.05245 and arXiv:2007.11150), r²SCAN put the d states of Zn and Cd 1.6 to 3.2 eV too high.", "Energies are from the valence-band top, and states are counted down to −17 eV. A shell may have gaps between its marks, so its centre is a mean and needn't be a level. Weight in a distant band can pull a mark far out, and the centre too.", "The shares of the highest filled and the lowest empty state are means over any states that are degenerate with them. Those within 0.3 eV can differ, since a flatter band nearby can outweigh that state.", "The rest of the states lies in shells that aren't named, such as most elements' outer s, or in no orbital, as between the atoms. Most metals' empty p shells aren't projected on, so their neighbours' counts and shares take in part of that weight.", "The d shell of Sc is wide enough to take in part of the neighbours' states, so its weight in the filled states can be too high.", "The remaining notes are on the crystal's structure and ground state.", "r²SCAN can choose the wrong magnetic order, or give one to a crystal that really has none."], "caution": "The crystal's structure or ground state is in some doubt; see the notes after the results.", "values": {"filled_shells": {"Zn 3d": {"electrons_per_atom": 10.0, "centre_eV": -6.49, "lower_mark_eV": -6.6, "upper_mark_eV": -5.8}, "Sc 3d": {"electrons_per_atom": 1.6, "centre_eV": null, "lower_mark_eV": null, "upper_mark_eV": -1.2}, "Cr 3d": {"electrons_per_atom": 4.6, "centre_eV": -2.03, "lower_mark_eV": -4.8, "upper_mark_eV": -0.6}, "S 3p": {"electrons_per_atom": 4.9, "centre_eV": -2.57, "lower_mark_eV": -4.8, "upper_mark_eV": -0.9}}, "shares_within_0.3_eV_of_the_valence_band_top_percent": {"S 3p": 81, "Cr 3d": 14, "Sc 3d": 2, "Zn 3d": 1, "the rest": 2}, "shares_within_0.3_eV_of_the_conduction_band_bottom_percent": {"Cr 3d": 45, "Sc 3d": 21, "S 3p": 14, "the rest": 20}, "shares_of_the_highest_filled_state_percent": {"S 3p": 75, "Cr 3d": 21, "Zn 3d": 1, "Sc 3d": 1, "the rest": 2}, "shares_of_the_lowest_empty_state_percent": {"Sc 3d": 40, "Cr 3d": 29, "S 3p": 3, "the rest": 27}}, "structure": {"cell": {"a": 7.238, "b": 7.263, "c": 10.244}, "sites": [["Zn", "4e", 0, 0.25, 0.6281], ["Sc", "4c", 0.25, 0.25, 0.25], ["Cr", "4a", 0, 0, 0], ["S", "8h", 0, 0.0058, 0.237], ["S", "8i", 0.2279, 0.25, 0.9999]], "relaxed_in": "r²SCAN", "starting_structure": "a calculated one from the Alexandria database"}, "ground_state": {"method": "r²SCAN", "program": "our DFT code", "energy_above_hull_meV_per_atom": 30, "magnetic_order": "antiferromagnetic"}, "notes_on_the_results": {"notes": ["Part of Sc 3d lies far down, among the s bands, which pull its lower mark down to −10.1 eV, and can pull its centre too, which comes out at −3.03 eV, so neither is given as a value.", "The remaining notes are on the crystal's structure and ground state.", "Without a U, the gap in r²SCAN of a compound with moments on an open d shell can be several times too narrow."]}, "run_times": {"this_property": ["Our DFT code, r²SCAN single point with density of states (28 atoms, 48 k-points, 384-point k-mesh for the density of states, spin-polarised): 2.2 min on 16 vCPUs (AMD EPYC)."]}}